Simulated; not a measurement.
{"formula": "VPt2", "space_group": "Immm", "property": "relaxed structure and ground state", "method": {"name": "rVV10", "program": "VASP 6.6.1", "in_general": "The crystal is relaxed with density functional theory in VASP, a plane-wave PAW code, using rVV10, a nonlocal van der Waals functional, with spin. DFT starts from a learned potential's guess (PET-MAD or PET-OMat) where that lies near the starting structure, and from the starting structure too where the guess goes far. A few collinear magnetic orders are tried wherever a moment survives, and the relaxation keeps the starting symmetry unless such an order lowers it. All this is at 0 K, for perfectly ordered crystals, without zero-point energy, spin–orbit coupling or a Hubbard U. VASP gives the energies, forces and stresses, and our own optimiser moves the atoms and the cell, with the stress corrected for the finite cutoff."}, "values": {"volume_Å3_per_atom": 15.14, "density_g_per_cm3": 16.13, "formation_energy_eV_per_atom": -0.511, "band_gap_eV": 0.0, "magnetic_order": "none"}, "structure": {"cell": {"a": 2.774, "b": 3.842, "c": 8.52}, "sites": [["V", "2a", 0, 0, 0], ["Pt", "4i", 0, 0, 0.3401]], "relaxed_in": "rVV10", "starting_structure": "a measured one from the Crystallography Open Database", "before_relaxation": {"space_group": "Immm", "cell": {"a": 2.73, "b": 3.8, "c": 8.323}, "sites": [["V", "2a", 0, 0, 0], ["Pt", "4i", 0, 0, 0.341]]}}, "measured": ["Measured at an unlisted temperature: a = 2.730 Å, b = 3.800 Å and c = 8.323 Å (Giessen and Grant, Journal of the Less-Common Metals 8, 114, 1965; COD 1538092). The relaxed volume is 5.2% larger. In the measured cell, the relaxed fractional coordinates put every atom within 0.01 Å of its measured place."], "notes_on_the_results": {"notes": ["Relaxed VPt₂: space group Immm, 3 atoms in the primitive cell, 15.14 Å³ per atom, 16.13 g/cm³", "Neighbours: V has 10 Pt (8 at 2.73 and 2 at 2.90 Å) and 2 V at 2.77 Å [cuboctahedron]. Pt has 7 Pt (1 at 2.72, 2 at 2.77 and 4 at 2.82 Å) and 5 V (4 at 2.73 and 1 at 2.90 Å) [cuboctahedron].", "Formation energy: −0.511 eV per atom, from bcc V (space group Im-3m) and fcc Pt (space group Fm-3m).", "Magnetism: no moments. No lower state came from starting with parallel or opposed spins.", "Band gap (rVV10): none, so it is a metal. The density of states at the Fermi level, averaged over about 0.1 eV, is 0.74 per eV per atom."]}, "run_times": {"this_calculation": ["VASP, rVV10 single point, 15 runs (light settings): from 25 s (3 atoms, 480 k-points) to 2.6 min (6 atoms, 288 k-points, spin-polarised) on 16 vCPUs, summing to 20 min.", "The learned potential PET-OMat, finite-difference Hessian to precondition DFT's relaxation, 2 runs (3 atoms): 12 to 16 s each on 4 vCPUs (AMD EPYC).", "VASP, rVV10 relaxation, 2 runs (3 atoms): 1.8 min (480 k-points, 3 steps) and 3.7 min (2,560 k-points, 4 steps) on 16 vCPUs (AMD EPYC).", "VASP, rVV10 single point with band energies (3 atoms, 960 k-points, bands at 408 k-points): 70 s on 16 vCPUs (AMD EPYC).", "Together these used 7.1 vCPU-hours."]}}